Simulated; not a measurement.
{"step": "MoI4* + Si* → MoI3* + SiI*", "covered_by": "Si*, 12 in the cell, or 10.7 a nm²", "face": "Mo(110)", "about": "Part of a network of reactions for the thermal atomic layer deposition of Mo on itself. The slab was cut from the crystal at rev-vdW-DF2's lattice (a = 3.149 Å), and is 6.7 Å thick, with its lowest 50% of atoms held. In rev-vdW-DF2's tests of this slab with Cl, CO and an adatom, a finer k-mesh than the energies' moved an energy of adsorption by up to 0.03 eV (1.5%), a wider cell (where the site was the same) by 0.02 eV (0.8%), and more held layers by 0.02 eV (0.9%), where the percentages are of those energies' mean size. ", "method": "Plane-wave PAW DFT in our DFT code. rev-vdW-DF2 made the structures and vibrations, from starts that learned potentials proposed, and r²SCAN+rVV10, optB88-vdW and RPBE are single points on those structures. optB88-vdW is close kin to rev-vdW-DF2, so their agreement shows little. RPBE has no dispersion, so it binds large fragments too weakly, to the slab and to each other. A star marks what is adsorbed. Energies are electronic, with no zero-point energy unless they say so. PET-MAD ran with D3 dispersion. The slab is Mo64, with its lowest 32 atoms held, in a cell of 1.12 nm² by 25 Å, with a dipole correction. Its k-mesh is 2×2 shifted for structures and 3×3 for energies, which are extrapolated from a Gaussian smearing of 0.2 eV. Each energy had a search for lower electronic states. rev-vdW-DF2's also tested for a magnet, and the other methods have spin only where it found one. In a bond or a structure the slab's atoms are marked (s) and the layer's (l), and z is from the slab's highest atom under the layer alone. Atoms count as bonded within 1.22 times the sum of their covalent radii plus 0.1 Å, and hollows of different stacking aren't told apart. Wavenumbers are with the slab held still, so by the reduced mass the stretch of a bond to one of its atoms is too low, by up to about half where that atom is much the lighter. The layer is held still too, so the stretch of a heavy atom's bond to one of its light atoms can be several times too low. The layer serves as the surface. Its atoms stay near their places in the lowest arrangement found in which all touch the slab, and none of the slab's moves by over about 1.8 Å. Each energy is taken against that layer alone. Whatever the equation names is added to the whole layer. Whether such a layer would form, or last at a process's temperature, isn't tested here. Each reactant and product is at its lowest found, in a cell of its own with the whole layer.", "the_layer_alone_in_rev-vdW-DF2": {"copies_by_their_bonds": {"Si to 4 Mo": 8, "Si to 3 Mo": 4}, "contacts_of_bonding_length_between_copies": {"Si–Si": 12}}, "search": "The learned potential PET-MAD began 18 scans and 40 guesses with the bonds half made, and refined the lowest. DFT tried 3 of its lowest paths, and a lower one may exist. Moves between sites are taken to be faster than the step.", "known_errors": ["Against 15 barriers of small molecules on Ru, Rh, Ir and NiAl, derived from measurements (three are those of functionals that match molecular beams, one of them RPBE), the mean absolute error was 0.41 eV (46% of the mean size) in rev-vdW-DF2, 0.50 (55%) in r²SCAN+rVV10, 0.35 (39%) in optB88-vdW and 0.16 (18%) in RPBE. On average rev-vdW-DF2 put the 7 from the gas 0.56 eV (77%) too low, the 5 splittings on the surface 0.29 eV (31%) too low and the 3 recombinations 0.28 eV (22%) too high. In rev-vdW-DF2, 29 differences between them of over 0.2 eV (0.87 on average) were 58% off, and 86% had the right sign. So rev-vdW-DF2 missed our pass mark (0.2 eV and 25%, with differences under 50% off and 85% right in sign). RPBE met it. Trends between faces are barely tested. No measured case had a halogen, a precursor or a large ligand, or was on Mo or a silicide.", "In all 26 whole reactions that were checked against tabulated enthalpies (of metal halides, carbonyls and RuO₄), all four methods put the way from the gaseous precursor to the film too far uphill, by a mean 1.6 to 1.9 eV a molecule (47% to 57% of the mean size). Their spread doesn't show this error, and how it's shared among the steps is unknown.", "That check is of clean faces. Among spectators only two values were checked, water's binding among O on Ru and CO's barrier to burning among O on Rh (with 0.44 of a layer, against the measured 0.5), and the mean absolute error was 0.18 eV (20% of the mean size) in rev-vdW-DF2, 0.33 (37%) in r²SCAN+rVV10, 0.18 (21%) in optB88-vdW and 0.27 (30%) in RPBE. These are too few for a pass.", "A lower arrangement may exist. A fragment that is no step's reactant has seldom had such a start.", "Of 161 random states and tops on covered faces, a search twice as long from another seed found one lower by over 0.1 eV for 29 (18%), by 1.12 eV at most, and only a higher one for 25. It found one for 1 of the 2 that had none.", "In 14 random cases with no spin in the narrower cells, VASP's r²SCAN+rVV10 gave the saddles' heights over their two ends within 0.008 eV of this program's on average (1.0% of their mean size), and 0.04 eV at worst."], "outcome": "The top is a saddle that was converged on DFT's forces, with a negative curvature along its mode. DFT relaxations from its two sides gave the structures before and after it. Those could stop at 0.05 eV/Å, so either may be a shelf and no true minimum.", "top_above_the_reactants_eV": {"covered": {"rev-vdW-DF2": 0.63, "r²SCAN+rVV10": 0.58, "optB88-vdW": 0.64, "RPBE": 0.64, "range": "0.06 eV, 10% of their mean size (0.06 eV without RPBE)"}}, "rates": {"about": "By transition-state theory, at kT/h over the highest in free energy of the top and the two sides, with no tunnelling, diffusion or count of equivalent paths. Where two fragments meet, a constant is per site, and is to be multiplied by both coverages. The adsorbate's atoms vibrate harmonically on a rigid slab, with imaginary modes and those under 50 cm⁻¹ raised to that, which understates the entropy of what is loosely bound. They leave out the layer's own vibrations and the entropy of its arrangements. The products apart have no energy here, so no rise to them is counted.", "°C": [200, 300, 400], "forward": {"rev-vdW-DF2_zero_point_change_to_the_top_eV": 0.0, "rev-vdW-DF2_prefactor_over_the_top_at_300_°C_per_s": "1.5e+12", "log10_rate_constant_per_s": {"rev-vdW-DF2": [5.5, 6.6, 7.5], "r²SCAN+rVV10": [6.0, 7.1, 7.9], "optB88-vdW": [5.3, 6.5, 7.4], "RPBE": [5.4, 6.6, 7.4], "range": [0.7, 0.6, 0.5], "range_without_RPBE": [0.7, 0.6, 0.5]}}}, "in_rev-vdW-DF2": {"apart": {"MoI4*": "Mo to 1 Mo and 3 Si; I to 1 Si (×2)", "Si*": "Si to 3 Mo and 2 Si"}, "along_the_path": {"before": {"eV_against_the_top_on_the_structures_mesh": -0.43, "parting_Mo1–I4_Å": 2.74, "forming_I4–Si6_Å": 4.7, "bonded": "Mo to 3 Si; I to 1 Si (×2); Si to 3 Mo and 2 Si"}, "top": {"eV_against_the_top_on_the_structures_mesh": 0.0, "parting_Mo1–I4_Å": 3.0, "forming_I4–Si6_Å": 2.94, "bonded": "Mo to 3 Si; I to 2 Si; I to 1 Si; Si to 3 Mo and 2 Si"}, "after": {"eV_against_the_top_on_the_structures_mesh": -0.39, "parting_Mo1–I4_Å": 4.64, "forming_I4–Si6_Å": 2.5, "bonded": "Mo to 3 Si; I to 2 Si; I to 1 Si; Si to 3 Mo and 2 Si"}}, "at_the_top": {"bonds_to_the_slab_Å": {"Mo1–Si(l)": [2.41, 2.52, 2.54], "I2–Si(l)": [2.72, 3.03], "I3–Si(l)": [2.61], "Si6–Si(l)": [2.5, 2.61], "Si6–Mo(s)": [2.59, 2.62, 2.73]}, "own_bonds_Å": {"Mo1–I2": 2.86, "Mo1–I3": 2.86, "Mo1–I4": 3.0, "Mo1–I5": 2.79, "I4–Si6": 2.94}, "bader_charge_e": -0.52, "bader_charges_e": {"Mo1": 0.62, "I2": -0.23, "I3": -0.23, "I4": -0.28, "I5": -0.39, "Si6": -0.01}, "work_function_eV": {"the_layer_alone": 5.19, "with_it": 5.25}, "moment_of_the_cell_μB": 0.46, "wavenumbers_cm-1": "26i 25 40 44 48 60 78 84 92 99 110 126 128 168 194 222 233 251", "structure_Å": "Mo1 0.00 0.00 3.55; I2 -0.26 -2.75 4.31; I3 0.49 2.76 4.11; I4 -2.69 0.61 4.73; I5 1.32 0.03 6.01; Si6 -3.85 0.87 2.03; Si(l) -1.29 1.27 1.80; Si(l) -1.29 -1.21 1.91; Si(l) 1.70 -1.04 1.97; Si(l) 0.20 -3.75 1.83; Si(l) 0.08 3.80 1.75; Mo(s) -5.23 -0.02 0.03; Mo(s) -2.52 -0.04 -0.17; Mo(s) -3.42 2.54 0.07; Si(l) -3.65 -1.62 1.90"}}, "notes": ["The equation's Si* is a further atom on the whole layer, which is often bound more weakly than the layer's own, and its coverage isn't the layer's. Handing the same piece to the layer's own atoms is another step, the plain splitting."], "doubts": ["Some of these results are doubtful; see the notes after them."], "notes_on_the_results": {"doubts": ["In rev-vdW-DF2 1 of 5 starts of MoI4* didn't stay as they were. The lowest of those became MoI* + 3 I*, 1.32 eV below the given state, which may be short-lived.", "In rev-vdW-DF2 1 of 5 starts of Si* didn't stay as they were. The lowest of those moved an atom of the surface by 1.9 Å, 0.33 eV above the given state."]}, "run_times": ["a search for a fragment's layers with the learned potential PET-MAD (89 atoms): 1,412 s on 16 vCPUs (AMD EPYC).", "anneals by molecular dynamics, and relaxations with a learned potential, and not DFT (76 atoms): 113 s on one shared H100.", "relaxations with a learned potential, and not DFT (76 atoms): 1 s on one shared H100.", "rev-vdW-DF2 relaxation of a slab in our DFT code, 5 runs (76 atoms): 47 to 74 s each on 16 vCPUs (AMD EPYC).", "rev-vdW-DF2 single point on a slab in our DFT code, with a search for lower electronic states, 4 runs (76 to 82 atoms): 22 to 868 s each on 16 vCPUs (AMD EPYC, Intel Xeon).", "a search for a fragment's poses with the learned potential PET-MAD (81 atoms): 825 s on 16 vCPUs (Intel Xeon).", "a search for a step's saddles with the learned potential PET-MAD (82 atoms): 1,872 s on 16 vCPUs (AMD EPYC).", "rev-vdW-DF2 search for a saddle and its ends in our DFT code, with the learned potential PET-MAD choosing the steps (82 atoms): 3,040 s on 16 vCPUs (Intel Xeon).", "r²SCAN+rVV10 single point on a slab in our DFT code, with a search for lower electronic states, 2 runs (76 to 82 atoms): 166 to 512 s each on 16 vCPUs (AMD EPYC).", "optB88-vdW single point on a slab in our DFT code, with a search for lower electronic states, 2 runs (76 to 82 atoms): 41 to 623 s each on 16 vCPUs (AMD EPYC, Intel Xeon).", "RPBE single point on a slab in our DFT code, with a search for lower electronic states, 2 runs (76 to 82 atoms): 73 to 1,607 s each on 16 vCPUs (Intel Xeon).", "rev-vdW-DF2 force constants of an adsorbate by finite differences in our DFT code (82 atoms): 1,541 s on 16 vCPUs (Intel Xeon)."]}